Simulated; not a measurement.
{"property": "adsorption energy", "adsorbate": "MoF6", "adsorbate_name": "molybdenum hexafluoride", "adsorbate_formula": "F6Mo", "surface": "a free monolayer of WS₂", "series": ["Adsorption of compounds of Mo on a free monolayer of WS₂, changing the ligands", "Adsorption of the compounds MF6 on a free monolayer of WS₂, changing the central atom M", "Adsorption of MoF6 on layered materials, changing the material"], "definition": "The energy of the slab with one adsorbate, less those of the relaxed clean slab and the free adsorbate, so that a negative one means binding. It has no zero-point, thermal or spin–orbit term.", "method": "Plane-wave PAW DFT, with a dipole correction and Gaussian smearing of 0.01 eV, extrapolated to none. r²SCAN+rVV10 relaxed the slabs at a cutoff of 570 eV with a shifted 2×2 mesh. rev-vdW-DF2, RPBE-D3 and HSE06-D3 are self-consistent single points on those structures, at 510 eV. D3 is the dftd3 library's, with zero damping for RPBE and Becke–Johnson damping for HSE06. The free adsorbate is in a box, at Γ. The DFT code's cutoffs are the middle of a smooth edge, and its single points have its search for lower electronic states. The slab's runs have no spin, and that with the adsorbate was tested for a magnetic state. This state may have a partly filled band, so it and the clean slab also had single points with a shifted 4×4 mesh. Those move its energy in r²SCAN+rVV10 only by 0.00 eV, and the first mesh's values are kept.", "slab": "The sheet has the bulk crystal's lattice, and one atom is held so that it can't drift. Its cell has 32 S and 16 W, and one adsorbate on one side, which is 0.72 per nm².", "search": "The learned potential PET-MAD with D3 and another learned potential proposed poses from 240 starts and 48 further moves. DFT took a few steps in 10 trials, and went on to relax 4. The search was for the whole molecule, and didn't look for its reactions, whose products may lie much lower. Starts were put in contact, so a barrier may lie between the gas and a structure here.", "known_errors": "Against 9 measured energies of hydrocarbons, N₂ and CO on graphite or graphene, r²SCAN+rVV10 passed our check. It missed them by 0.01 eV on average (3% of their mean), and changes between like cases by 0.02 eV (7%). The other methods' errors in the energies were 6% in rev-vdW-DF2 and 6% in RPBE-D3. None of those adsorbates had F or Mo, so this case counts as unchecked. In 76 adsorptions of molecules on silicon and, less often, its oxide and nitride, mostly weak ones, the mean differences from our values corrected to CCSD(T) were 8% (0.05 eV) for r²SCAN+rVV10, 10% for rev-vdW-DF2, 12% for ωB97M-V, 15% for RPBE-D3 and 17% for HSE06-D3. In 70 random cases, two searches that were at least as thorough as this one differed by over 0.05 eV in five (by up to 1.2 eV, or about 50%), and in a sixth only one of them found a minimum with the molecule whole. So a lower structure is missed in a few per cent or more. In 25 cases, 1.3 to 2 times the area moved the energy by 0.02 eV on average (1%), and 0.19 at most. In 27 cases on nine crystalline faces, a slab half as thick again moved it by 0.01 eV on average (1%) and 0.08 at most, but on rutile TiO₂(110) the thickness moved it by up to 0.3 eV (12%).", "doubts": ["Some of these results are doubtful; see the notes after them."], "adsorption_energy_eV": {"r²SCAN+rVV10": -0.34, "rev-vdW-DF2": -0.29, "RPBE-D3": -0.39, "HSE06-D3": -0.46}, "agreement": "The 4 functionals agree on the sign. They span 0.17 eV, or 50% of r²SCAN+rVV10's value.", "in_r²SCAN+rVV10": {"geometry": {"about": "A bond here is a distance within 0.4 Å of the sum of two covalent radii, or 0.3 Å with H.", "binding": "No atom of it is within bonding distance of the surface, and it has no ordinary hydrogen bond.", "pair_that_comes_nearest_to_a_bond_ang": {"adsorbate F to surface S": 3.23}, "height_of_its_lowest_F_over_the_outermost_S_ang": 2.74, "its_most_changed_bonds_free_and_adsorbed_ang": {"Mo–F": [[1.829, 1.838], [1.829, 1.838], [1.829, 1.838], [1.829, 1.832]]}, "largest_move_in_the_slab_but_for_H_ang": {"S": 0.0}, "shortest_distance_to_its_periodic_images_ang": 10.09}, "parts_of_the_energy_eV": {"straining_the_slab": 0.0, "straining_the_adsorbate": 0.0, "joining_the_two_in_those_shapes": -0.34}, "rVV10's_term_within_the_whole_eV": -0.23, "bader_charges_e": {"net_on_the_adsorbate's_atoms": -0.13}, "dipole_of_the_free_adsorbate_debye": 0.0, "shift_of_the_vacuum_level_on_adsorption_eV": 0.26, "structure": {"about": "In Å, from the slab's nearest atom, with z along the outward normal.", "cell_ang": [[12.682, 0.0, 0.0], [-6.341, 10.983, 0.0], [0.0, 0.0, 24.0]], "adsorbate": ["Mo -0.01 -1.82 3.82", "F 1.29 -2.57 4.87", "F -1.30 -1.07 2.75", "F -0.01 -0.32 4.87", "F -1.31 -2.57 4.87", "F 1.29 -1.07 2.75", "F 0.00 -3.32 2.75"], "nearest_atoms_of_the_slab": ["S 0.00 0.00 0.00", "S -1.59 -2.75 0.00", "S 1.59 -2.75 0.00", "S -3.17 0.00 0.00", "S 3.17 0.00 0.00", "S 0.00 -5.50 0.00", "W 0.00 -1.83 -1.56", "S -1.59 2.74 0.00", "S 1.59 2.74 0.00", "S -4.76 -2.75 0.00"]}}, "orbital_levels_from_the_vacuum_eV": {"about": "A thin slab's edges differ from a thick crystal's, and may be those of either face. An empty level within 1.2 eV of the vacuum is left out.", "r²SCAN+rVV10": {"clean_slab_over_the_whole_zone": {"highest_filled": -5.95, "lowest_empty": -3.98}, "free_adsorbate": {"highest_filled": -11.13, "lowest_empty": -6.26}, "clean_slab_on_the_mesh": {"highest_filled": -6.01, "lowest_empty": -3.9}, "with_the_adsorbate_on_the_mesh": {"highest_filled": -6.26, "lowest_empty": -6.09, "shares_of_those_on_the_adsorbate": [0.05, 0.99]}}, "HSE06": {"clean_slab_over_the_whole_zone": {"highest_filled": -6.12, "lowest_empty": -3.79}, "free_adsorbate": {"highest_filled": -12.32, "lowest_empty": -6.09}, "clean_slab_on_the_mesh": {"highest_filled": -6.19, "lowest_empty": -3.69}, "with_the_adsorbate_on_the_mesh": {"highest_filled": -6.32, "lowest_empty": -6.03, "shares_of_those_on_the_adsorbate": [0.0, 0.98]}}}, "notes_on_the_results": {"doubts": ["With the adsorbate the slab has little or no gap in r²SCAN+rVV10, so the energy may depend more than usual on the cell, the mesh and the functional."]}, "runs_below": "They are those on the slab with its adsorbate, and any that ran out of memory. The references' had like inputs, and are left out with their warnings. The first steps were stopped after six on purpose, which the DFT code can call a failure.", "run_times": ["relaxations with a learned potential, and not DFT (55 atoms): 29 s on one shared H100.", "search for poses with the learned potential PET-MAD-S 1.6.0 and D3 (55 atoms): 528 s on 16 vCPUs (Intel Xeon).", "r²SCAN+rVV10 first steps from several poses in the DFT code, 3 runs (55 atoms): 517 to 1,063 s each on 8 vCPUs (Intel Xeon).", "r²SCAN+rVV10 single point, 3 runs (55 atoms): 617 to 945 s each on 8 vCPUs (Intel Xeon).", "rev-vdW-DF2 and RPBE single points (55 atoms): 142 s on 8 vCPUs (Intel Xeon).", "HSE06 single point (55 atoms): 1,032 s on 8 vCPUs (Intel Xeon)."]}